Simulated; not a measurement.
{"formula": "Y2CuGa2Ge", "space_group": "P-6m2", "property": "orbital make-up of the electronic states", "method": {"name": "r²SCAN, with Löwdin's projections of the states", "program": "our DFT code", "known_error": "In our tests on 61 crystals, our DFT code and VASP agreed within 0.05 eV on a centre and 1 point on a share nine times in ten, but another choice of orbitals often changes a share by 10 to 60% of itself, and typically moves a centre by 0.1 eV, or by 0.3 for an early metal's d and 0.7 for a metal's p."}, "notes": ["Our DFT code projects the states on free atoms' orbitals, made orthogonal by Löwdin's method, and our own script averages over energy, so counts and shares are approximate.", "A shell's centre is the mean energy of the middle 80% of its filled states, over all its element's atoms, and its marks are the means around their 10% and 90% points. Its count includes its share of the bonds, so a formally empty shell has one too.", "Energies are from the Fermi level, and states are counted down to −12 eV, or −17 for Y 4d, Ga 4s, Ga 4p, Ge 4s and Ge 4p. A shell may have gaps between its marks, so its centre is a mean and needn't be a level. Weight in a distant band can pull a mark far out, and the centre too.", "Densities of states are of both spins, and are converged to about 5%, except beside narrow peaks and in dips. Those at the Fermi level are averaged over about 0.1 eV, so beside a steep edge they take in its tail.", "The rest of the states lies in shells that aren't named, such as most elements' outer s, or in no orbital, as between the atoms. Most metals' empty p shells aren't projected on, so their neighbours' counts and shares take in part of that weight.", "The d shell of Y is wide enough to take in part of the neighbours' states, so its weight in the filled states and at the Fermi level can be too high."], "values": {"filled_shells": {"Y 4d": {"electrons_per_atom": 2.0, "centre_eV": -2.2, "lower_mark_eV": -7.1, "upper_mark_eV": -0.2}, "Cu 3d": {"electrons_per_atom": 9.7, "centre_eV": -3.35, "lower_mark_eV": -4.0, "upper_mark_eV": -2.4}, "Ga 4s": {"electrons_per_atom": 0.9, "centre_eV": -7.34, "lower_mark_eV": -9.6, "upper_mark_eV": -3.5}, "Ga 4p": {"electrons_per_atom": 2.4, "centre_eV": -2.92, "lower_mark_eV": -7.5, "upper_mark_eV": -0.8}, "Ge 4s": {"electrons_per_atom": 1.4, "centre_eV": -8.85, "lower_mark_eV": -9.7, "upper_mark_eV": -5.2}, "Ge 4p": {"electrons_per_atom": 3.4, "centre_eV": -2.53, "lower_mark_eV": -4.8, "upper_mark_eV": -0.6}}, "states_at_the_fermi_level_per_eV_per_atom": 0.49, "mean_states_per_eV_per_atom_in_ranges_from_the_fermi_level": {"−1.5 to 0 eV": 0.57, "−0.3 to 0 eV": 0.55, "0 to 0.3 eV": 0.41, "0 to 1.5 eV": 0.32}, "shares_at_the_fermi_level_percent": {"Y 4d": 59, "Ga 4p": 15, "Ge 4p": 11, "Cu 3d": 4, "Ga 4s": 2, "the rest": 7}, "states_at_the_fermi_level_per_eV_per_atom_of_its_element": {"Y 4d": 0.87, "Cu 3d": 0.13, "Ga 4s": 0.024, "Ga 4p": 0.23, "Ge 4s": 0.005, "Ge 4p": 0.34}}, "structure": {"cell": {"a": 4.14, "c": 8.149}, "sites": [["Y", "2g", 0, 0, 0.2381], ["Cu", "1c", "1/3", "2/3", 0], ["Ga", "1d", "1/3", "2/3", 0.5], ["Ga", "1f", "2/3", "1/3", 0.5], ["Ge", "1e", "2/3", "1/3", 0]], "relaxed_in": "r²SCAN", "starting_structure": "a calculated one, made by putting other elements into a structure from the Materials Project or the Crystallography Open Database and relaxing it with the learned potential PET-OMat"}, "ground_state": {"method": "r²SCAN", "program": "our DFT code", "energy_above_hull_meV_per_atom": 24, "magnetic_order": "none"}, "notes_on_the_results": {"notes": ["Within 1.5 eV of the Fermi level the density of states, per eV and atom and averaged over about 0.1 eV, is highest (0.86) at −0.95 eV. It stays above half of that from −2.58 to −0.68 eV, which reaches beyond those 1.5 eV. Within 1.5 eV of the Fermi level it is lowest (0.12) at the upper end of that range.", "The remaining notes are on the crystal's structure and ground state.", "The crystal's relaxation began in space group P3m1 with 6 atoms in the primitive cell, and ended within 0.03 Å of the higher symmetry of space group P-6m2."]}, "run_times": {"this_property": ["Our DFT code, r²SCAN single point with density of states (6 atoms, 500 k-points, 2,592-point k-mesh for the density of states): 20 s on 16 vCPUs (AMD EPYC)."]}}